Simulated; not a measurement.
{"formula": "AgCuGa2O4", "space_group": "P-6m2", "property": "point defect", "of": {"defect": "Ag vacancy"}, "method": {"name": "HSE06 supercell at one k-point, with the atoms held where r²SCAN left them after a search in PBEsol, and corrected for its size", "program": "VASP 6.6.1, with our DFT code for the band gap and the permittivities, and pydefect 0.10.1 for the correction"}, "notes": ["Charges from +1 to −1 were calculated, in a supercell of 96 atoms whose images lie 10.3 Å apart. There, at one mean-value k-point, away from Γ, VASP relaxed nine defect structures with PBEsol, and then, with r²SCAN, the best at each charge that the defect held. A relaxation stops, often at its first step in the second functional, once it is predicted to gain under 4 meV more in the first or 8 meV in the second, and that gain is counted. One that runs out of steps may have up to 50 meV left. The size correction (after Kumagai and Oba) uses a static permittivity of 7.6 to 11.6 by axis.", "The remaining notes are on the crystal's structure and ground state.", "r²SCAN binds monovalent Cu in oxides too weakly against divalent Cu and the metal, by about 0.1 eV for each Cu atom in our test against measurement. So it makes Cu₂O unstable against CuO and Cu, though the real one is stable.", "r²SCAN puts Cu's and Ag's filled d levels too high, so such a compound's gap is typically 0.8 to 1.5 eV too narrow, and can close."], "caution": "Some of these results are doubtful; see the notes after them.", "structure": {"cell": {"a": 2.976, "c": 11.924}, "sites": [["Ag", "1a", 0, 0, 0], ["Cu", "1d", "1/3", "2/3", 0.5], ["Ga", "2i", "2/3", "1/3", 0.2605], ["O", "2g", 0, 0, 0.1763], ["O", "2h", "1/3", "2/3", 0.3449]], "relaxed_in": "r²SCAN", "starting_structure": "a calculated one from the Open Quantum Materials Database"}, "values": {"host_band_gap_eV": 1.64, "stable_charges": [0, -1], "further_charges_may_be_stable": true, "transition_levels": [{"charges": "0/-1", "above_valence_band_eV": null, "below_conduction_band_eV": null}]}, "ground_state": {"method": "r²SCAN", "program": "our DFT code", "energy_above_hull_meV_per_atom": 31, "magnetic_order": "none"}, "notes_on_the_results": {"notes": ["VASP then ran HSE06 on two of the defect's structures and on the perfect cell, with the atoms held. Those are the states that were stable in r²SCAN or might become so, and the hybrid hasn't tested any other charge. The valence-band top is the perfect cell's highest level, moved by r²SCAN's step from its k-point to the true top, and the gap of 1.6 eV is HSE06's by our DFT code.", "As the Fermi level rises through the gap, the defect's charge goes from 0 to −1. (0/−1) isn't settled: at a charge of 0, no state was found that holds its hole, but with a calculated band mass of 4.5 free-electron masses that would be bound too tightly for a hydrogen-like model. It isn't known whether the defect can turn positive.", "Counting from the valence-band top, the study from r²SCAN's energies, in the same gap, has (0/−1) not settled.", "At a charge of −1, its 2 nearest O (at first 2.10 Å away) move by under 0.05 Å on average.", "In HSE06 some of the charge is in a band at a charge of 0, so that state is left out.", "These further numbers aren't settled. A state at a charge of 0 isn't counted, since some of the charge is in a band. If it is counted, then by HSE06's own states, at 0 and −1, (0/−1) lies 0.27 eV above the valence-band top. The energy of so spread a hole depends on the cell. At its one k-point, the perfect crystal's highest filled level lies 0.06 eV below the valence-band top, and the hole gains up to 0.12 eV by exchange with itself."], "on_the_method": {"known_error": "This sort of defect wasn't checked systematically, but donors' levels deeper than 0.1 eV were 0.3 eV from measured ones on average, and anion vacancies' 0.5 eV."}}, "run_times": {"this_property": ["Our DFT code, r²SCAN single point (8 atoms, 128 k-points): 8 s on 4 vCPUs (AMD EPYC).", "Our DFT code, HSE06 single point with band energies (8 atoms, 243 k-points, bands at 4 k-points): 70 s on 16 vCPUs (AMD EPYC).", "Our DFT code, r²SCAN single point with band energies (8 atoms, 300 k-points, bands at 4 k-points): 6 s on 4 vCPUs (AMD EPYC).", "Our DFT code, r²SCAN DFPT Γ-point phonons, permittivity and Born charges with their ground state (8 atoms, 363 k-points, further k-points of its own for the field's response): 34 s on 16 vCPUs (AMD EPYC).", "pydefect, finite-size charge corrections, 9 runs: 2 to 4 s each on 4 vCPUs (AMD EPYC), summing to 28 s.", "Its runs, timed or not, include those on the perfect crystal, and the semilocal search for the defect's structures."]}}